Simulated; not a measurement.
{"formula": "BiO2", "space_group": "R3m", "property": "magnetic moments under pressure", "method": {"name": "r²SCAN, from cells of slightly less and more volume with the shape and atoms relaxed, at 0 K", "program": "dft", "known_error": "In our tests of r²SCAN on three strongly magnetic metals, the net moment's fall with pressure was within 12% of the measured one in two of them, but three times too small in YFe₂, and in 29 crystals whose d ln m/d ln V was 1 or more, another meta-GGA found no magnetic order in half, and typically differed by a factor of two in the rest."}, "notes": ["The values leave out spin–orbit coupling.", "The remaining notes are on the crystal's structure and ground state.", "Without a U, r²SCAN can turn an insulating oxide or halide with moments into a metal.", "r²SCAN can give a metal moments that are too large, or that the real one lacks, and can choose the wrong order."], "caution": "Some of these results are doubtful; see the notes after them.", "values": {"log_moment_slope_with_log_volume": null, "hydrostatic_bulk_modulus_GPa": null}, "structure": {"cell": {"a": 7.782, "c": 9.617}, "sites": [["Bi", "3a", 0, 0, 0], ["Bi", "9b", 0.1664, 0.8336, 0.3374], ["O", "3a", 0, 0, 0.2968], ["O", "3a", 0, 0, 0.7879], ["O", "9b", 0.1415, 0.8585, 0.0762], ["O", "9b", 0.1435, 0.8565, 0.5741]], "relaxed_in": "r²SCAN", "starting_structure": "a calculated one from the Materials Project"}, "ground_state": {"method": "r²SCAN", "program": "dft", "energy_above_hull_meV_per_atom": 124, "magnetic_order": "ferromagnetic"}, "notes_on_the_results": {"notes": ["Under pressure the cell's shape doesn't follow smoothly, so the numbers that follow may be far off, and don't count as results. With 2% less and more volume (steps of 0.02 in ln V), and the shape and atoms relaxed, in the same magnetic order, the pressure changes by +2.75 and −2.53 GPa, which is a bulk modulus of 132 GPa. Each 1% of volume changes a by 0.41% and c by 0.18%. The integral of the spin density's size, which is 0.18 μB per atom, changes by −0.47% when squeezed and by +0.51% when stretched, so d ln m/d ln V is 0.24. The net moment doesn't change.", "Its elastic constants didn't settle whether the structure is mechanically stable, and these results are for it with its symmetry kept.", "The remaining notes are on the crystal's structure and ground state.", "The crystal lies 124 meV per atom above another structure of this formula, a measured one (COD 9009765) in space group C2/c."]}, "run_times": {"this_property": ["r²SCAN relaxation in a fixed cell, 7 runs (12 atoms, 9×9×9 k-mesh, spin-polarised): from 20 s (3 steps) to 54 s (5 steps) on 16 vCPUs (AMD EPYC), summing to 4.6 min."]}}